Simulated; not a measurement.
{"formula": "BaLa2CuO5", "space_group": "I4/mcm", "property": "relaxed structure and formation energy", "method": {"name": "r²SCAN", "program": "dft", "known_error": "On oxides and halides in our tests, it missed measured formation enthalpies by 0.07 eV per atom and volumes by 1% on average. Its competing phases and elements may have used any of our builds. Put on one zero, their energies agreed within 0.13 meV per atom in nine of ten, but about one magnetic run in fifty ended in another state."}, "notes": ["A learned potential took the relaxation's first steps, and DFT finished it. No distortion of lower symmetry was looked for, except any that an order of spins or orbitals brings, so the crystal may be unstable against one.", "The hull is built from a list of measured and predicted phases of these elements, in the same method. Most of those were relaxed by a learned potential and then loosely by DFT, which in a few left the potential's cell as it was.", "In our tests the cohesive energies of 22 transition metals missed by 0.4 eV per atom on average, and a compound carries its elements' errors in proportion.", "A label such as O1 counts that element's sites, in the structure's order.", "The formation energy is relative to bcc Ba, double hcp La, fcc Cu and O₂ molecules.", "r²SCAN can choose the wrong magnetic order, or give one to a crystal that really has none."], "caution": "Some of these results are doubtful; see the notes after them.", "structure": {"cell": {"a": 6.88, "c": 11.634}, "sites": [["Ba", "4a", 0, 0, 0.25], ["La", "8h", 0.1738, 0.6738, 0], ["Cu", "4b", 0, 0.5, 0.25], ["O", "4c", 0, 0, 0], ["O", "16l", 0.142, 0.642, 0.368]], "relaxed_in": "r²SCAN", "before_relaxation": {"source": "a calculated one from the Alexandria database", "space_group": "I4/mcm", "cell": {"a": 6.904, "c": 11.746}, "sites": [["Ba", "4a", 0, 0, 0.25], ["La", "8h", 0.1744, 0.6744, 0], ["Cu", "4b", 0, 0.5, 0.25], ["O", "4c", 0, 0, 0], ["O", "16l", 0.1424, 0.6424, 0.3693]]}}, "values": {"formation_energy_eV_per_atom": -2.829, "energy_above_hull_meV_per_atom": 55, "cohesive_energy_eV_per_atom": 5.94, "band_gap_eV": 0.47, "gap_is_direct": false, "least_direct_gap_eV": 0.53, "density_g_per_cm3": 6.74, "volume_Å3_per_atom": 15.29, "magnetic_order": "antiferromagnetic", "kind_of_order_is_decided_in_this_method": true, "net_moment_μB_per_formula_unit": 0.0, "dimensions_of_bonding": 3, "is_polar": false, "nearest_neighbours_Å": {"Cu–O": 1.95, "La–O": 2.36, "Ba–O": 2.91}, "neighbours": {"Ba": "10 O (2 at 2.91 and 8 at 2.98 Å)", "La": "8 O (2 at 2.36, 2 at 2.54 and 4 at 2.67 Å)", "Cu": "4 O at 1.95 Å [CuO₄ tetrahedron, angles 90 to 120°]", "O1": "4 La at 2.54 Å and 2 Ba at 2.91 Å", "O2": "1 Cu at 1.95 Å, 3 La (1 at 2.36 and 2 at 2.67 Å) and 2 Ba at 2.98 Å"}, "shortest_distances_of_other_pairs_Å": {"La–Cu": 3.36, "La–La": 3.38, "Ba–Cu": 3.44, "Ba–La": 3.86}, "lowest_mixture_of_other_formulas": [{"formula": "La2O3", "space_group": "P-3m1", "share_of_atoms": 0.556, "formation_energy_eV_per_atom": -3.683, "structure_is_from": "the Materials Project"}, {"formula": "BaCuO2", "space_group": "Cmcm", "share_of_atoms": 0.444, "formation_energy_eV_per_atom": -1.864, "structure_is_from": "the Materials Project"}], "energy_above_that_mixture_meV_per_atom": 45}, "measured": ["Measured on La4Ba2Cu2O10 (La 422-phase, tetragonal P4/mbm): saturation moment per atom 0.95 μB (per Cu atom)."], "notes_on_the_results": {"notes": ["Through its 10 O, Ba shares faces with 8 La, edges with 4 Ba and 4 Cu, and corners with 2 Ba and 8 La. Through its 8 O, La shares faces with 4 Ba and 5 La, edges with 2 Cu, and corners with 4 Ba, 2 La and 2 Cu. Through its 4 O, Cu shares edges with 4 Ba and 4 La, and corners with 4 La.", "The crystal lies 55 meV per atom above another structure of this formula, one from our own calculations in space group P4/mbm. That structure has a formation energy of −2.884 eV per atom and 15.3 Å³ per atom, and is listed with 18 atoms in its primitive cell. On its own mesh of k-points, that structure's gap is 1.6 eV in r²SCAN (a full calculation may find another magnetic order, and a gap that differs by about 1 eV).", "A distortion to a lower symmetry strains the crystal by up to 0.8% and shifts atoms by up to 0.06 Å, which is averaged out in the structure that is given. Before that averaging, Cu has 4 O (2 at 1.89 and 2 at 2.00 Å).", "The band gap is indirect, from Γ to the zone-boundary point k = (0.5, 0.5, 0). The least direct gap lies at the zone-boundary point k = (0.5, 0.5, 0). Here k is in the reciprocal axes of the conventional cell.", "Without a U, the gap in r²SCAN of a compound with moments on an open d shell can be several times too narrow."]}, "run_times": {"relaxation_and_ground_state": ["The learned potential PET-MAD, first guess at the structure, which DFT may not use (18 atoms): 11 s on 4 vCPUs (AMD EPYC).", "r²SCAN single point, 5 runs (18 atoms, spin-polarised): from 30 s (32 k-points) to 91 s (5×5×5 k-mesh, light settings) on 4 vCPUs (AMD EPYC), summing to 4.0 min.", "r²SCAN single point, 3 runs (spin-polarised): from 22 s (36 atoms, 64 k-points, light settings) to 34 s (18 atoms, 7×7×7 k-mesh) on 16 vCPUs (AMD EPYC), summing to 79 s.", "r²SCAN relaxation (18 atoms, 144 k-points, spin-polarised, 6 steps): 1.7 min on 16 vCPUs (AMD EPYC).", "r²SCAN single point, 3 runs (18 atoms, light settings): from 17 s (5×5×5 k-mesh) to 32 s (75 k-points, spin-polarised) on 4 vCPUs (AMD EPYC), summing to 80 s.", "r²SCAN single point, 10 runs (spin-polarised): from 15 s to 43 s (both of those: 36 atoms, 64 k-points, light settings) on 16 vCPUs (AMD EPYC), summing to 4.1 min.", "r²SCAN relaxation, 4 runs (spin-polarised): from 15 s (18 atoms, 75 k-points, 3 steps) to 26 s (36 atoms, 36 k-points, 6 steps) on 16 vCPUs (AMD EPYC), summing to 83 s.", "r²SCAN single point with band energies, 2 runs (18 atoms, 128 k-points, spin-polarised): 31 s (bands at 26 k-points) and 56 s (bands at 94 k-points) on 16 vCPUs (AMD EPYC).", "Together these used 3.0 vCPU-hours."]}}